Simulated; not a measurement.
{"formula": "Zr2GaSn", "space_group": "P2_1/m", "property": "optical response and colour of a metal", "method": {"name": "r²SCAN", "program": "dft", "known_error": "In our tests on 21 metals, its reflectance near 633 nm missed the measured one by 4 percentage points in the median, but by 19 to 28 in copper, TiN and AuAl₂, and in an earlier test by 38 in VN."}, "notes": ["The spectrum is that of independent particles, without local fields or spin–orbit coupling. The free electrons' damping isn't calculated, but taken as 0.1 eV. The transitions between bands are smeared by 0.1 eV, and their lifetimes, which would smooth peaks and dips, are left out.", "A reflectance is a flat surface's at normal incidence, and the colour is that of its mirror reflection in daylight. They and ε are means over polarisations. The film is free-standing and has that mean ε, and the sunlight is AM1.5G. The sphere is far smaller than the wavelength, and a value for a range is a mean over photon energy.", "The lowest plasmon is taken as the first energy at which ε₁ rises through zero with an ε₂ under 2, or under 5 if that zero is sharp. The strongest peak of energy loss can lie far higher. Over 8 eV ε₁ often grazes zero, so the plasmon can be many eV wide, and another zero could have counted. Its energy hasn't been tested against measurement."], "values": {"unscreened_plasma_energy_of_free_electrons_eV": 3.4, "least_unscreened_plasma_energy_over_polarisations_eV": 2.49, "polarisation_of_plasmon_and_onset": "in the direction in which the crystal conducts best", "lowest_plasmon_eV": 15.56, "interband_onset_eV": null, "reflectance_percent": {"450 nm": 42, "550 nm": 48, "633 nm": 48, "650 nm": 48}, "permittivity_at_633_nm": {"ε1": 4.7, "ε2": 17}, "interband_ε2": {"0.5 eV": 23, "0.75 eV": 26, "1 eV": 26, "1.25 eV": 21, "1.5 eV": 21, "2 eV": 17, "3 eV": 14, "5 eV": 12}, "colour_CIELAB": {"L*": 74, "a*": -2, "b*": 5, "C*": 5}, "sunlight_absorbed_by_an_opaque_piece_percent": 50, "daylight_through_a_10_nm_film_percent": 27, "width_of_hyperbolic_range_eV": 0.0, "absorption_of_a_small_sphere_in_water_um2_per_um3": {"400 to 700 nm": 14, "700 to 1350 nm": 5.7}, "mean_interband_ε2_from_800_to_2500_nm": 24}, "structure": {"cell": {"a": 5.652, "b": 3.998, "c": 7.95, "beta": 110.14}, "sites": [["Zr", "2e", 0.1928, 0.25, 0.4213], ["Zr", "2e", 0.7301, 0.25, 0.937], ["Ga", "2e", 0.1155, 0.25, 0.7961], ["Sn", "2e", 0.6149, 0.25, 0.2911]], "relaxed_in": "r²SCAN", "starting_structure": "a calculated one from the Alexandria database"}, "ground_state": {"method": "r²SCAN", "program": "dft", "energy_above_hull_meV_per_atom": 57, "magnetic_order": "none"}, "notes_on_the_results": {"notes": ["The free electrons' plasma energy is 3.40 eV (4.5 along b, 2.9 at 5° from a and 2.5 nearly perpendicular to the ab plane). The plasmon is given for light polarised in the direction in which the crystal conducts best. That polarisation's ε₁ first rises through zero at 1.08 eV, but with an ε₂ of 17 that is too damped to count as a plasmon. The lowest zero that is sharp, or has little loss, is the plasmon at 15.56 eV.", "Up to 8 eV, the mean ε₂ of the transitions between bands has a local peak of 14 at 5.8 eV. For light polarised in the direction in which the crystal conducts best, the ε₂ of the transitions between bands is already over 1 at 0.3 eV, the lowest energy that is looked at, so no onset is given. A clear window, in which it stays under 1 just above the plasmon, is looked for only where the plasmon lies under 5 eV.", "At 633 nm, depending on the polarisation, the reflectance runs from 47 to 50%, a contrast of 3 points.", "The absorption of a small sphere of it in water has no strong, clear peak between 0.5 and 5 eV, but rises to 33 μm² per μm³ by 5 eV. The sphere's plasmon needs ε₁ near −3.5 and a small ε₂.", "From 0.47 eV to 1.08 eV, ε₁ is negative for one polarisation and positive for another, and that is the widest of several such stretches. But to count as hyperbolic it has to be larger in size than ε₂ in both, and no such range is 0.05 eV wide. Within that stretch it comes nearest at 0.75 eV, where ε is −14 + 21i along b and 16 + 27i at 41° from c."]}, "run_times": {"this_property": ["r²SCAN single point with independent-particle optics (8 atoms, 336 k-points, 168-point k-mesh for the optics, 121 bands, k·p interpolation between the k-points): 77 s on 4 vCPUs (AMD EPYC)."]}}